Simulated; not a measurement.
{"formula": "KF·4H2O", "space_group": "P2_1/c", "property": "band gap", "method": {"name": "HSE06, without phonons or spin–orbit coupling, but for the values that name the coupling", "program": "dft"}, "notes": ["HSE06's band edges were sought on its k-mesh, at points where the ground state's bands lie at or near their edges, and where its own levels pointed to a narrower gap. So a place that symmetry doesn't fix is usually taken from those bands, and is only rough.", "Coordinates of k are in the reciprocal axes of the conventional cell."], "values": {"band_gap_eV": 7.26, "gap_type": "indirect, but nearly direct", "valence_top_at": "near k = (0.25, 0, −0.5)", "conduction_bottom_at": "Γ", "least_direct_gap_eV": 7.29, "least_direct_gap_at": "Γ", "band_gap_with_spin_orbit_eV": 7.26}, "structure": {"cell": {"a": 6.69, "b": 13.091, "c": 6.545, "beta": 90.5}, "sites": [["K", "4e", 0.1644, 0.1307, 0.5002], ["O", "4e", 0.0458, 0.1745, 0.108], ["O", "4e", 0.2143, 0.5691, 0.8885], ["O", "4e", 0.3016, 0.062, 0.8725], ["O", "4e", 0.4631, 0.6856, 0.1373], ["H", "4e", 0.0907, 0.6614, 0.4375], ["H", "4e", 0.1299, 0.1304, 0.0231], ["H", "4e", 0.2524, 0.5887, 0.7508], ["H", "4e", 0.3079, 0.6063, 0.9774], ["H", "4e", 0.304, 0.5097, 0.4141], ["H", "4e", 0.4334, 0.088, 0.9122], ["H", "4e", 0.4088, 0.7469, 0.6048], ["H", "4e", 0.4182, 0.6693, 0.2753], ["F", "4e", 0.337, 0.6314, 0.5098]], "relaxed_in": "r²SCAN+rVV10", "starting_structure": "a measured one from the Crystallography Open Database"}, "ground_state": {"method": "r²SCAN+rVV10", "program": "dft", "energy_above_hull_meV_per_atom": 0, "band_gap_eV": 5.83, "magnetic_order": "none"}, "notes_on_the_results": {"notes": ["Spin–orbit coupling doesn't change the gap in r²SCAN on this structure, and so is taken not to change HSE06's."], "on_the_method": {"known_error": "In our tests on 19 crystals other than halides to which it gave over 6 eV, HSE06 missed the measured gap, mostly an edge of absorption, by 0.65 eV on average, and was usually too narrow."}}, "run_times": {"this_property": ["HSE06 single point with band energies (56 atoms, 8 k-points, bands at 5 k-points): 37 s on 16 vCPUs (AMD EPYC).", "r²SCAN single point, 2 runs (56 atoms): 10 s (16 k-points) and 17 s (64 k-points) on 16 vCPUs (AMD EPYC).", "r²SCAN single point with band energies, 2 runs (56 atoms, 16 k-points): 11 s (bands at 15 k-points) and 19 s (bands at 75 k-points) on 16 vCPUs (AMD EPYC).", "r²SCAN+SOC single point with band energies (56 atoms, 16 k-points, with a search for the band edges over many further k-points): 23 s on 16 vCPUs (AMD EPYC).", "Together these used 31 vCPU-minutes.", "Of these, the runs added for a study of the band edges with spin–orbit coupling (methods run: r²SCAN, r²SCAN+SOC) used 21 vCPU-minutes.", "A calculation may also rest on runs that weren't added for it."]}}